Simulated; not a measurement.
{"formula": "FeGeO3", "space_group": "C2/c", "property": "effective masses", "method": {"name": "r²SCAN+U without spin–orbit coupling or phonons, as the bare bands' conductivity masses, averaged over each edge's carriers at 300 K", "program": "The DFT code and BoltzTraP2 26.3.1"}, "notes": ["A carrier's mass is the harmonic mean over directions.", "The distance to the next band is the least at one k-point, among the states within 0.1 eV of the edge.", "The moments are held in their order, which a real crystal may have lost at 300 K. Another order, even of nearly the same energy, can halve or double a heavy mass.", "Values are capped at 50 mₑ. A heavier mass is only rough, and the interpolation's noise can make it far too light.", "These masses can depend strongly on the U, and with the same U two codes differed by a quarter in one of our tests. Real carriers in such a crystal may hop as small polarons, which are left out.", "The remaining notes are on the crystal's structure and ground state.", "A crystal with this formula and space group has been made, but this one began from another, predicted structure, and needn't have the same arrangement of atoms.", "In our tests on oxides, the gap in r²SCAN with a U missed measured ones by 0.5 eV on average, and was about as often too wide as too narrow.", "r²SCAN+U can choose the wrong magnetic order, or give one to a crystal that really has none."], "caution": "Some of these results are doubtful; see the notes after them.", "structure": {"cell": {"a": 10.421, "b": 9.14, "c": 5.592, "beta": 111.78}, "sites": [["Fe", "4e", 0, 0.0933, 0.25], ["Fe", "4e", 0, 0.7342, 0.25], ["Ge", "8f", 0.2089, 0.4087, 0.2066], ["O", "8f", 0.1118, 0.09, 0.6607], ["O", "8f", 0.1158, 0.2471, 0.1402], ["O", "8f", 0.1441, 0.4703, 0.8805]], "relaxed_in": "r²SCAN+U (U = 2.5 eV on Fe)", "starting_structure": "a calculated one from the Alexandria database"}, "values": {"electron_mass_mₑ": 0.38, "electron_masses_by_direction_mₑ": {"at 29° from the normal to the ab plane": 0.36, "across that direction": 0.39}, "electron_density_of_states_mass_mₑ": 0.37, "effective_density_of_conduction_states_at_300_K_per_cm3": 5.7e+18, "distance_to_the_next_conduction_band_of_its_spin_eV": 1.54, "hole_mass_mₑ": "over 50", "hole_masses_by_direction_mₑ": {"along c": 42, "along b": "over 50", "normal to the bc plane": "over 50"}, "hole_density_of_states_mass_mₑ": 25, "effective_density_of_valence_states_at_300_K_per_cm3": 3.1e+21, "distance_to_the_next_valence_band_of_its_spin_eV": 0.0}, "ground_state": {"method": "r²SCAN+U", "program": "dft", "energy_above_hull_meV_per_atom": 39, "magnetic_order": "antiferromagnetic"}, "notes_on_the_results": {"notes": ["Holes: 41.7 mₑ along c, 340 along b and 870 normal to the bc plane, with a harmonic mean of 110. Their density-of-states mass, with all bands and valleys, is 24.6 mₑ. At the edge's own wavevector, the next band of its spin lies 0.11 eV lower. Among the states within 0.1 eV of the edge, that vertical distance falls to zero.", "The magnetic cell is twice as large as the crystal's primitive cell. That folds the bands, so the next band can be the same one, brought from another wavevector.", "The remaining notes are on the crystal's structure and ground state.", "Another structure of this formula, a measured one (COD 9016139) in space group C2/c too but with its atoms arranged differently, lies 31 meV per atom below the crystal."], "on_the_method": {"known_error": "We have no test on magnets or on bands as narrow as its holes', whose masses depend strongly on the functional and the U, and whose real carriers often hop as small polarons."}}, "run_times": {"this_property": ["r²SCAN+U single point with band energies, 6 runs (40 atoms, 72 k-points, spin-polarised): from 49 s (bands at 38 k-points) to 5.0 min (bands at 320 k-points) on 16 vCPUs (AMD EPYC), summing to 14 min.", "BoltzTraP2, band interpolation and Boltzmann transport (40 atoms, 10 bands, 284 irreducible k-points): 11 s on 4 vCPUs (AMD EPYC).", "Together these used 3.9 vCPU-hours."]}}